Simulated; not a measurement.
{"formula": "YAgAu2Zn2", "space_group": "P-3m1", "property": "Bader charges", "method": {"name": "r²SCAN, with Bader's analysis of the density", "program": "our DFT code", "known_error": "In our tests on over 100 crystals, our DFT code's and VASP's mean charges of an element differed by 0.01 e in the median, and by about 0.3 e at most, in perchlorates, where our DFT code's match a calculation with all the electrons."}, "notes": ["A Bader charge is not an oxidation state: in a salt it's usually smaller, and in an alloy it also counts how the atoms share the space.", "Our own script averages the atoms' charges, and gives any maximum of the density on a bond between two like atoms of a non-metal or metalloid to those atoms.", "Electrons between the atoms, as in an electride, count as an atom's unless the density has a maximum there.", "The values leave out spin–orbit coupling."], "values": {"mean_charges_e": {"Y": 1.85, "Ag": -0.11, "Au": -1.17, "Zn": 0.3}, "mean_basin_volumes_Å3": {"Y": 15.2, "Ag": 17.7, "Au": 25.2, "Zn": 14.0}}, "structure": {"cell": {"a": 4.468, "c": 6.442}, "sites": [["Y", "1a", 0, 0, 0], ["Ag", "1b", 0, 0, 0.5], ["Au", "2d", "1/3", "2/3", 0.2611], ["Zn", "2d", "1/3", "2/3", 0.6895]], "relaxed_in": "r²SCAN", "starting_structure": "a calculated one from the Alexandria database"}, "ground_state": {"method": "r²SCAN", "program": "our DFT code", "energy_above_hull_meV_per_atom": 1, "magnetic_order": "none"}, "run_times": {"this_property": ["Our DFT code, r²SCAN single point with Bader charges (6 atoms, 972 k-points): 20 s on 4 vCPUs (AMD EPYC)."]}}